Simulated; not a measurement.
{"formula": "Sc4Ni2In5", "space_group": "P2/m", "property": "relaxed structure and formation energy", "method": {"name": "r²SCAN", "program": "dft", "known_error": "On alloys and other crystals with few anions or none in our tests, it missed measured formation enthalpies by 0.05 eV per atom and volumes by 1.5% on average. Its competing phases and elements may have used any of our builds. Put on one zero, their energies agreed within 0.13 meV per atom in nine of ten, but about one magnetic run in fifty ended in another state."}, "notes": ["A learned potential took the relaxation's first steps, and DFT finished it. No distortion of lower symmetry was looked for, except any that an order of spins or orbitals brings, so the crystal may be unstable against one.", "The hull is built from a list of measured and predicted phases of these elements, in the same method. Most of those were relaxed by a learned potential and then loosely by DFT, which in a few left the potential's cell as it was.", "In our tests the cohesive energies of 22 transition metals missed by 0.4 eV per atom on average, and a compound carries its elements' errors in proportion.", "The states at the Fermi level are averaged over about 0.1 eV.", "A label such as Sc1 counts that element's sites, in the structure's order.", "The formation energy is relative to hcp Sc (ferromagnetic in r²SCAN, unlike the real metal; the moments lower that metal by about 40 meV per Sc atom), ferromagnetic fcc Ni and tetragonal In.", "Our list of phases has no other structure of this formula, so none was compared."], "values": {"formation_energy_eV_per_atom": -0.535, "energy_above_hull_meV_per_atom": 10, "cohesive_energy_eV_per_atom": 3.94, "band_gap_eV": 0.0, "states_at_fermi_level_per_eV_per_atom": 0.55, "unenhanced_sommerfeld_coefficient_mJ_per_K2_per_mol_of_atoms": 1.29, "density_g_per_cm3": 6.48, "volume_Å3_per_atom": 20.3, "magnetic_order": "none", "dimensions_of_bonding": 3, "is_polar": false, "nearest_neighbours_Å": {"Ni–Ni": 2.56, "Sc–Ni": 2.61, "Ni–In": 2.77, "In–In": 2.97}, "neighbours": {"Sc1": "4 Ni (2 at 2.66 and 2 at 2.67 Å), 6 In (4 at 3.15 and 2 at 3.24 Å) and 3 Sc at 3.31 Å", "Sc2": "2 Ni at 2.61 Å (79° apart), 8 In at 3.03 to 3.23 Å and 2 Sc at 3.31 Å", "Ni": "1 Ni at 2.56 Å, 6 Sc (2 at 2.61, 2 at 2.66 and 2 at 2.67 Å) and 2 In at 2.77 and 2.83 Å", "In1": "6 In (2 at 2.97, 2 at 3.04 and 2 at 3.31 Å) and 4 Sc at 3.12 Å", "In2": "1 Ni at 2.83 Å, 5 In at 3.04 to 3.31 Å and 6 Sc (2 at 3.14, 2 at 3.15 and 2 at 3.24 Å)", "In3": "1 Ni at 2.77 Å, 5 In at 2.97 to 3.33 Å and 6 Sc (2 at 3.03, 2 at 3.15 and 2 at 3.23 Å)"}, "lowest_mixture_of_other_formulas": [{"formula": "Sc3Ni2In4", "space_group": "P-6", "share_of_atoms": 0.614, "formation_energy_eV_per_atom": -0.542, "structure_is_from": "our own calculations"}, {"formula": "Sc5Ni2In4", "space_group": "Pbam", "share_of_atoms": 0.25, "formation_energy_eV_per_atom": -0.594, "structure_is_from": "the Materials Project"}, {"formula": "ScIn2", "space_group": "Cmmm", "share_of_atoms": 0.136, "formation_energy_eV_per_atom": -0.467, "structure_is_from": "the Materials Project"}], "energy_above_that_mixture_meV_per_atom": 10}, "structure": {"cell": {"a": 7.43, "b": 3.308, "c": 9.116, "beta": 94.74}, "sites": [["Sc", "2m", 0.2971, 0, 0.5623], ["Sc", "2m", 0.3144, 0, 0.1581], ["Ni", "2n", 0.4267, 0.5, 0.3681], ["In", "1b", 0, 0.5, 0], ["In", "2n", 0.0451, 0.5, 0.3343], ["In", "2n", 0.3455, 0.5, 0.8571]], "relaxed_in": "r²SCAN", "before_relaxation": {"source": "a calculated one, made by putting other elements into a structure from the Materials Project or the Crystallography Open Database and relaxing it with the learned potential PET-OMat", "space_group": "P2/m", "cell": {"a": 7.457, "b": 3.346, "c": 9.179, "beta": 94.54}, "sites": [["Sc", "2m", 0.2962, 0, 0.563], ["Sc", "2m", 0.3156, 0, 0.1581], ["Ni", "2n", 0.4257, 0.5, 0.3684], ["In", "1b", 0, 0.5, 0], ["In", "2n", 0.0447, 0.5, 0.3348], ["In", "2n", 0.3429, 0.5, 0.8558]]}}, "notes_on_the_results": {"notes": ["The relaxed crystal is itself among the listed phases, one from OQMD.", "No lower state came from starting with parallel or opposed spins."]}, "run_times": {"relaxation_and_ground_state": ["The learned potential PET-OMat, first guess at the structure, which DFT may not use (11 atoms): 14 s on 4 vCPUs (AMD EPYC).", "r²SCAN single point, 3 runs (11 atoms): from 15 s (144 k-points, light settings) to 20 s (48 k-points, spin-polarised) on 4 vCPUs (AMD EPYC), summing to 54 s.", "r²SCAN single point, 9 runs: from 10 s (11 atoms, 144 k-points, spin-polarised, light settings) to 21 s (22 atoms, 72 k-points, spin-polarised, light settings) on 16 vCPUs, summing to 2.2 min.", "r²SCAN relaxation, 2 runs (11 atoms, 5 steps): 14 s (160 k-points) and 25 s (400 k-points) on 16 vCPUs (AMD EPYC).", "r²SCAN single point with band energies (11 atoms, 192 k-points, bands at 289 k-points): 13 s on 16 vCPUs (AMD EPYC).", "Together these used 54 vCPU-minutes."]}}